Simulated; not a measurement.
{"formula": "Mg2SnNb2O8", "space_group": "C2/c", "property": "effective masses", "method": {"name": "r²SCAN without spin–orbit coupling or phonons, as the bare bands' conductivity masses, averaged over each edge's carriers at 300 K", "program": "The DFT code and BoltzTraP2 26.3.1"}, "notes": ["A carrier's mass is the harmonic mean over directions.", "The distance to the next band is the least at one k-point, among the states within 0.1 eV of the edge.", "Spin–orbit coupling on its heavy atoms can change the masses markedly.", "Coordinates of k are in the reciprocal axes of the conventional cell.", "The remaining notes are on the crystal's structure and ground state.", "The gap in r²SCAN is typically 20 to 30% too narrow, by our tests."], "caution": "Some of these results are doubtful; see the notes after them.", "structure": {"cell": {"a": 20.671, "b": 5.995, "c": 5.234, "beta": 91.21}, "sites": [["Mg", "8f", 0.2314, 0.1387, 0.2453], ["Sn", "4e", 0, 0.1991, 0.25], ["Nb", "8f", 0.1269, 0.3254, 0.7281], ["O", "8f", 0.0695, 0.1159, 0.6117], ["O", "8f", 0.0834, 0.4186, 0.032], ["O", "8f", 0.1926, 0.3889, 0.4504], ["O", "8f", 0.1957, 0.1456, 0.8825]], "relaxed_in": "r²SCAN", "starting_structure": "a calculated one from the Materials Project"}, "values": {"electron_mass_mₑ": 16, "electron_masses_by_direction_mₑ": {"along b": 12, "at 21° from [10−1]": 14, "at 35° from the normal to the ab plane": 31}, "electron_density_of_states_mass_mₑ": 23, "effective_density_of_conduction_states_at_300_K_per_cm3": 2.8e+21, "conduction_bottom_at": "near k = (0.94, 0.46, −0.38)", "distance_to_the_next_conduction_band_eV": 0.0, "hole_mass_mₑ": 5.3, "hole_masses_by_direction_mₑ": {"at 19° from c": 3.6, "at 19° from the normal to the bc plane": 5.0, "along b": 11}, "hole_density_of_states_mass_mₑ": 6.3, "effective_density_of_valence_states_at_300_K_per_cm3": 4e+20, "valence_top_at": "near k = (1, 0.32, 0)", "distance_to_the_next_valence_band_eV": 0.11}, "ground_state": {"method": "r²SCAN", "program": "dft", "energy_above_hull_meV_per_atom": 93, "magnetic_order": "none"}, "notes_on_the_results": {"notes": ["The conduction band comes within 0.02 eV of its bottom at a point near k = (0.5, 0.47, 0.21) too."], "on_the_method": {"known_error": "We have no test on bands as narrow as its electrons' and holes', whose masses depend strongly on the functional, and whose real carriers often hop as small polarons."}}, "run_times": {"this_property": ["r²SCAN single point with band energies, 5 runs (26 atoms, 36 k-points): from 10 s (bands at 49 k-points) to 45 s (bands at 320 k-points) on 16 vCPUs (AMD EPYC), summing to 2.2 min.", "r²SCAN single point with band energies (26 atoms, 36 k-points, bands at 2 k-points): 12 s on 4 vCPUs (AMD EPYC).", "BoltzTraP2, band interpolation and Boltzmann transport (26 atoms, 7 bands, 444 irreducible k-points): 6 s on 4 vCPUs (AMD EPYC).", "Together these used 37 vCPU-minutes."]}}